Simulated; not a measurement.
{"formula": "BaNd2ZnO5", "space_group": "I4/mcm", "property": "relaxed structure and ground state", "method": {"name": "r²SCANh", "program": "our DFT code", "in_general": "The crystal is relaxed with density functional theory in our DFT code, a plane-wave PAW code, using r²SCANh, a hybrid of r²SCAN with a tenth of exact exchange, with spin. DFT starts from a learned potential's guess (PET-MAD or PET-OMat) where that lies near the starting structure, and from the starting structure too where the guess goes far. A few collinear magnetic orders are tried wherever a moment survives, and the relaxation keeps the starting symmetry unless such an order lowers it. All this is at 0 K, for perfectly ordered crystals, without zero-point energy, spin–orbit coupling, a Hubbard U or long-range dispersion forces. Here r²SCAN relaxes each crystal first and searches its magnetic orders. r²SCANh then relaxes it again on a coarser k-mesh, and its energy is corrected to the usual mesh by the change that r²SCAN shows between the two. That leaves an error of about 2 meV per atom in an insulator, and up to 20 in a metal. Where both functionals give a crystal no moments and a gap of over 0.15 eV, and r²SCAN shows that the coarser mesh displaces its structure, that is corrected in the same way.", "caveats": ["Holding 4f in the core can leave false steps in formation energy against La and Lu, which keep it in the valence. We haven't measured them in r²SCANh. A frozen 4f shell overstates the lanthanides' contraction. In our r²SCAN tests against measured cells, insulators' volumes were typically 2% too large with Pr or Nd and 1 to 2% too small with Dy to Tm, against 0.5% too large with Y, La or Lu.", "Our PAW files hold the 4f electrons of Nd in the core, as those of a trivalent ion, so its 4f moments and levels are left out unless a method treats that shell by name."]}, "notes": ["Nd is calculated as trivalent, with its 4f electrons held in the core, so their moment and levels are left out. Its PAW file is pslibrary's, regenerated by Quantum ESPRESSO 7.5's atomic code with an added f projector that was set by agreement with VASP.", "Holding 4f in the core can leave false steps in formation energy against La and Lu, which keep it in the valence. We haven't measured them in r²SCANh. A frozen 4f shell overstates the lanthanides' contraction. In our r²SCAN tests against measured cells, insulators' volumes were typically 2% too large with Pr or Nd and 1 to 2% too small with Dy to Tm, against 0.5% too large with Y, La or Lu."], "values": {"volume_Å3_per_atom": 14.64, "density_g_per_cm3": 7.2, "formation_energy_eV_per_atom": -3.063, "band_gap_eV": 4.33, "least_direct_gap_eV": 4.56, "magnetic_order_without_4f_moments": "none"}, "structure": {"cell": {"a": 6.76, "c": 11.536}, "sites": [["Ba", "4a", 0, 0, 0.25], ["Nd", "8h", 0.1724, 0.6724, 0], ["Zn", "4b", 0, 0.5, 0.25], ["O", "4c", 0, 0, 0], ["O", "16l", 0.1442, 0.6442, 0.3687]], "relaxed_in": "r²SCANh", "starting_structure": "a measured one from the Crystallography Open Database", "before_relaxation": {"space_group": "I4/mcm", "cell": {"a": 6.775, "c": 11.548}, "sites": [["Ba", "4a", 0, 0, 0.25], ["Nd", "8h", 0.174, 0.674, 0], ["Zn", "4b", 0, 0.5, 0.25], ["O", "4c", 0, 0, 0], ["O", "16l", 0.146, 0.646, 0.369]]}}, "measured": ["Measured at an unlisted temperature: a = 6.775 Å and c = 11.548 Å (Müller-Buschbaum and Sonne, Journal of the Less Common Metals, 1990; COD 2002509). The relaxed volume is 0.6% smaller. In the measured cell, the relaxed fractional coordinates put every atom within 0.02 Å of its measured place."], "notes_on_the_results": {"notes": ["Relaxed BaNd₂ZnO₅: space group I4/mcm, 18 atoms in the primitive cell, 14.64 Å³ per atom, 7.20 g/cm³", "Neighbours: Ba has 10 O (2 at 2.88 and 8 at 2.93 Å). Nd has 8 O (2 at 2.32, 2 at 2.50 and 4 at 2.63 Å). Zn has 4 O at 1.94 Å [ZnO₄ tetrahedron, angles 90 to 120°]. O1 has 4 Nd at 2.50 Å and 2 Ba at 2.88 Å. O2 has 1 Zn at 1.94 Å, 3 Nd (1 at 2.32 and 2 at 2.63 Å) and 2 Ba at 2.93 Å. The shortest Nd–Nd distance is 3.30 Å, Nd–Zn 3.32 Å, Ba–Zn 3.38 Å and Ba–Nd 3.82 Å.", "Formation energy: −3.063 eV per atom, from bcc Ba (space group Im-3m), double hcp Nd (space group P6_3/mmc), hcp Zn (space group P6_3/mmc) and O₂ molecules.", "Magnetism: no moments. Nd's 4f moment is left out, since its 4f electrons are held in the core.", "r²SCAN had relaxed the crystal to 14.72 Å³ per atom.", "Band gap (r²SCANh): 4.33 eV, indirect, from Γ to the zone-boundary point k = (0, 0, 1). The least direct gap is 4.56 eV, at the zone-boundary point k = (0, 0, 1). On this structure r²SCAN's gap is 3.49 eV, and its least direct gap is 3.73 eV. Here k is in the reciprocal axes of the conventional cell."]}, "run_times": {"this_calculation": ["The learned potential PET-OMat, first guess at the structure, which DFT may not use (18 atoms): 9 s on 4 vCPUs (AMD EPYC).", "Our DFT code, r²SCAN single point, 4 runs (18 atoms): from 4 s (16 k-points) to 11 s (32 k-points, spin-polarised) on 4 vCPUs (AMD EPYC), summing to 34 s.", "Our DFT code, r²SCAN relaxation (18 atoms, 32 k-points, 5 steps): 8 s on 4 vCPUs (AMD EPYC).", "Our DFT code, r²SCANh relaxation (18 atoms, 16 k-points, 5 steps): 1.9 min on 16 vCPUs (AMD EPYC).", "Our DFT code, r²SCAN single point with band energies, 2 runs (18 atoms, 32 k-points): 5 s (bands at 7 k-points) and 10 s (bands at 42 k-points) on 4 vCPUs (AMD EPYC).", "Our DFT code, r²SCANh single point with band energies (18 atoms, 3×3×3 k-mesh, bands at 2 k-points): 64 s on 16 vCPUs (Intel Xeon).", "Together these used 53 vCPU-minutes."]}}